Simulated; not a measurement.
{"formula": "Cs2TiI5", "space_group": "I4mm", "property": "band gap", "method": {"name": "HSE06, without phonons or spin–orbit coupling, but for the values that name the coupling", "program": "dft", "known_error": "In our tests on 44 magnetic insulators of 3d metals, HSE06 missed the measured gap, mostly an edge of absorption, by 0.7 eV on average, and was usually too wide."}, "notes": ["Whether the gap is direct is judged in the zone of the magnetic cell, which is twice as large as the crystal's primitive cell and folds its bands.", "Excitations within a partly filled d shell can absorb light far below this gap.", "That is with the moments along c, and is only an estimate, since a magnet's band edges may be other states in the two methods.", "The remaining notes are on the crystal's structure and ground state.", "r²SCAN+U+rVV10 can choose the wrong magnetic order, or give one to a crystal that really has none.", "A U can give moments to a compound with one d electron that really has none, as it does the metal SrVO₃, and VO₂, whose ions really pair."], "structure": {"cell": {"a": 8.594, "c": 10.374}, "sites": [["Cs", "4b", 0, 0.5, 0], ["Ti", "2a", 0, 0, 0.1983], ["I", "2a", 0, 0, 0.9479], ["I", "8c", 0.2257, 0.2257, 0.2518]], "relaxed_in": "r²SCAN+U+rVV10 (U = 1.4 eV on Ti)", "starting_structure": "a calculated one from the Alexandria database"}, "values": {"band_gap_eV": 2.58, "gap_type": "indirect", "least_direct_gap_eV": 2.66, "band_gap_with_spin_orbit_eV": 2.56, "sizes_of_the_largest_moments_within_atomic_spheres_μB": {"Ti": 0.89}}, "ground_state": {"method": "r²SCAN+U+rVV10", "program": "dft", "energy_above_hull_meV_per_atom": 61, "band_gap_eV": 1.77, "band_gap_with_spin_orbit_eV": 1.75, "magnetic_order": "antiferromagnetic"}, "notes_on_the_results": {"notes": ["The gap with spin–orbit coupling is HSE06's, less the 0.02 eV that the coupling takes from the gap in r²SCAN+U+rVV10 on this structure.", "The remaining notes are on the crystal's structure and ground state.", "The spins lie 8.0 Å or more apart and hardly couple, so they would be paramagnetic at all but the lowest temperatures."]}, "run_times": {"this_property": ["HSE06 single point with band energies (16 atoms, 8 k-points, bands at 3 k-points, spin-polarised): 72 s on 16 vCPUs (Intel Xeon)."]}}